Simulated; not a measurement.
{"series": "CH3CH2O* → CH3CHO* + H*, on the clean faces of conductors", "what_changes": "the face", "about": "These values are gathered from the members' own records, and the series may have further members that aren't given here. A pair of members is compared in the methods that have both. The methods disagree on it if two put it in opposite orders, each by more than any stated margin, and it's otherwise too close to tell if one is within that margin. Signs are counted likewise. A percentage is null where the mean size is within the margin. Agreement between methods doesn't show that they're right.", "quantities": [{"quantity": "the reaction's energy, in eV", "methods_and_checks": ["Plane-wave PAW DFT. rev-vdW-DF2 made the structures and vibrations, from starts that learned potentials proposed, and r²SCAN+rVV10, optB88-vdW and RPBE are single points on those structures. optB88-vdW is close kin to rev-vdW-DF2, so their agreement shows little, and RPBE has no dispersion, so it binds large fragments too weakly. A star marks what is adsorbed. Each fragment is alone in its cell on a clean face, where a film that grows is crowded and rough. Energies are electronic, with no zero-point energy unless they say so. Against 9 binding energies of H, O and small molecules on Ru, Rh and Ir, derived from measurements, the mean absolute error was 0.33 eV (29% of the mean size) in rev-vdW-DF2, 0.49 (43%) in r²SCAN+rVV10, 0.33 (29%) in optB88-vdW and 0.29 (25%) in RPBE. In rev-vdW-DF2, all of them were too strong. RPBE's error is mostly that of NH₃ and two alkanes, which it binds too weakly or not at all. In rev-vdW-DF2, 7 differences between them of over 0.2 eV (0.61 on average) were 25% off, and 100% had the right sign. So rev-vdW-DF2 missed our pass mark (0.2 eV and 25%, with differences under 50% off and 85% right in sign). Trends between faces are barely tested. No measured case had a halogen, a precursor or a large ligand, or was on Mo or a compound."], "members": [{"member": "Co(0001)", "rev-vdW-DF2": 0.31, "r²SCAN+rVV10": 0.35, "optB88-vdW": 0.4, "RPBE": 0.53}, {"member": "Cu(111)", "rev-vdW-DF2": 0.69, "r²SCAN+rVV10": 0.79, "optB88-vdW": 0.74, "RPBE": 0.38}, {"member": "Ir(111)", "rev-vdW-DF2": -0.36, "r²SCAN+rVV10": -0.42, "optB88-vdW": -0.29, "RPBE": -0.2}, {"member": "Mo(110)", "rev-vdW-DF2": -0.13, "r²SCAN+rVV10": -0.21, "optB88-vdW": -0.01, "RPBE": 0.03}, {"member": "Ni(111)", "rev-vdW-DF2": 0.22, "r²SCAN+rVV10": 0.37, "optB88-vdW": 0.29, "RPBE": 0.42}, {"member": "Pt(111)", "rev-vdW-DF2": -0.4, "r²SCAN+rVV10": -0.46, "optB88-vdW": -0.3, "RPBE": -0.28}, {"member": "Rh(111)", "rev-vdW-DF2": -0.16, "r²SCAN+rVV10": -0.23, "optB88-vdW": -0.08, "RPBE": 0.02}, {"member": "Ru(0001)", "rev-vdW-DF2": 0.01, "r²SCAN+rVV10": -0.02, "optB88-vdW": 0.1, "RPBE": 0.2}, {"member": "W(110)", "rev-vdW-DF2": -0.3, "r²SCAN+rVV10": -0.48, "optB88-vdW": -0.16, "RPBE": -0.2}], "agreement": {"margin": 0.05, "all methods but RPBE": {"on_each_member's_sign": {"agree": 7, "disagree": 0, "too_close_to_tell": 2}, "on_each_pair's_order": {"agree": 31, "disagree": 1, "too_close_to_tell": 4}}, "all methods": {"on_each_member's_sign": {"agree": 6, "disagree": 0, "too_close_to_tell": 3}, "on_each_pair's_order": {"agree": 29, "disagree": 2, "too_close_to_tell": 5}}, "r²SCAN+rVV10 against rev-vdW-DF2": {"on_each_member's_sign": {"agree": 8, "disagree": 0, "too_close_to_tell": 1}, "on_each_pair's_order": {"agree": 31, "disagree": 1, "too_close_to_tell": 4}, "mean_difference": -0.0211, "mean_absolute_difference_as_percent_of_the_mean_size": 29.8, "mean_absolute_difference_in_changes_between_members_as_percent_of_their_mean_size": 27.8}, "optB88-vdW against rev-vdW-DF2": {"on_each_member's_sign": {"agree": 7, "disagree": 0, "too_close_to_tell": 2}, "on_each_pair's_order": {"agree": 34, "disagree": 0, "too_close_to_tell": 2}, "mean_difference": 0.09, "mean_absolute_difference_as_percent_of_the_mean_size": 31.4, "mean_absolute_difference_in_changes_between_members_as_percent_of_their_mean_size": 7.7}, "RPBE against rev-vdW-DF2": {"on_each_member's_sign": {"agree": 6, "disagree": 0, "too_close_to_tell": 3}, "on_each_pair's_order": {"agree": 31, "disagree": 1, "too_close_to_tell": 4}, "mean_difference": 0.113, "mean_absolute_difference_as_percent_of_the_mean_size": 63.6, "mean_absolute_difference_in_changes_between_members_as_percent_of_their_mean_size": 34.0}}}, {"quantity": "the barrier, as the rise from the reactants to the highest of them, the top and the products, in eV", "methods_and_checks": ["Plane-wave PAW DFT. rev-vdW-DF2 made the structures and vibrations, from starts that learned potentials proposed, and r²SCAN+rVV10, optB88-vdW and RPBE are single points on those structures. optB88-vdW is close kin to rev-vdW-DF2, so their agreement shows little, and RPBE has no dispersion, so it binds large fragments too weakly. A star marks what is adsorbed. Each fragment is alone in its cell on a clean face, where a film that grows is crowded and rough. Energies are electronic, with no zero-point energy unless they say so. Against 15 barriers of small molecules on Ru, Rh, Ir and NiAl, derived from measurements (three are those of functionals that match molecular beams, one of them RPBE), the mean absolute error was 0.41 eV (46% of the mean size) in rev-vdW-DF2, 0.50 (55%) in r²SCAN+rVV10, 0.35 (39%) in optB88-vdW and 0.16 (18%) in RPBE. On average rev-vdW-DF2 put the 7 from the gas 0.56 eV (77%) too low, the 5 splittings on the surface 0.29 eV (31%) too low and the 3 recombinations 0.28 eV (22%) too high. In rev-vdW-DF2, 29 differences between them of over 0.2 eV (0.87 on average) were 58% off, and 86% had the right sign. So rev-vdW-DF2 missed our pass mark (0.2 eV and 25%, with differences under 50% off and 85% right in sign). RPBE met it. Trends between faces are barely tested. No measured case had a halogen, a precursor or a large ligand, or was on Mo or a silicide."], "members": [{"member": "Co(0001)", "rev-vdW-DF2": 0.85, "r²SCAN+rVV10": 0.84, "optB88-vdW": 0.95, "RPBE": 1.04}, {"member": "Cu(111)", "rev-vdW-DF2": 1.17, "r²SCAN+rVV10": 1.22, "optB88-vdW": 1.22, "RPBE": 1.18}, {"member": "Ir(111)", "rev-vdW-DF2": 0.19, "r²SCAN+rVV10": 0.19, "optB88-vdW": 0.23, "RPBE": 0.09}, {"member": "Mo(110)", "rev-vdW-DF2": 0.8, "r²SCAN+rVV10": 0.82, "optB88-vdW": 0.89, "RPBE": 0.93}, {"member": "Ni(111)", "rev-vdW-DF2": 0.86, "r²SCAN+rVV10": 0.98, "optB88-vdW": 0.95, "RPBE": 1.0}, {"member": "Pt(111)", "rev-vdW-DF2": 0.18, "r²SCAN+rVV10": 0.3, "optB88-vdW": 0.2, "RPBE": 0.0}, {"member": "Rh(111)", "rev-vdW-DF2": 0.58, "r²SCAN+rVV10": 0.56, "optB88-vdW": 0.66, "RPBE": 0.7}, {"member": "Ru(0001)", "rev-vdW-DF2": 0.74, "r²SCAN+rVV10": 0.75, "optB88-vdW": 0.82, "RPBE": 0.87}, {"member": "W(110)", "rev-vdW-DF2": 0.82, "r²SCAN+rVV10": 0.8, "optB88-vdW": 0.92, "RPBE": 0.93}], "agreement": {"margin": 0.05, "all methods but RPBE": {"on_each_member's_sign": {"agree": 9, "disagree": 0}, "on_each_pair's_order": {"agree": 29, "disagree": 0, "too_close_to_tell": 7}}, "all methods": {"on_each_member's_sign": {"agree": 8, "disagree": 0, "too_close_to_tell": 1}, "on_each_pair's_order": {"agree": 29, "disagree": 1, "too_close_to_tell": 6}}, "r²SCAN+rVV10 against rev-vdW-DF2": {"on_each_member's_sign": {"agree": 9, "disagree": 0}, "on_each_pair's_order": {"agree": 29, "disagree": 0, "too_close_to_tell": 7}, "mean_difference": 0.03, "mean_absolute_difference_as_percent_of_the_mean_size": 6.0, "mean_absolute_difference_in_changes_between_members_as_percent_of_their_mean_size": 17.0}, "optB88-vdW against rev-vdW-DF2": {"on_each_member's_sign": {"agree": 9, "disagree": 0}, "on_each_pair's_order": {"agree": 30, "disagree": 0, "too_close_to_tell": 6}, "mean_difference": 0.0722, "mean_absolute_difference_as_percent_of_the_mean_size": 10.5, "mean_absolute_difference_in_changes_between_members_as_percent_of_their_mean_size": 9.0}, "RPBE against rev-vdW-DF2": {"on_each_member's_sign": {"agree": 8, "disagree": 0, "too_close_to_tell": 1}, "on_each_pair's_order": {"agree": 30, "disagree": 0, "too_close_to_tell": 6}, "mean_difference": 0.0611, "mean_absolute_difference_as_percent_of_the_mean_size": 17.9, "mean_absolute_difference_in_changes_between_members_as_percent_of_their_mean_size": 37.3}}}]}